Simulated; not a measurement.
{"formula": "KH", "space_group": "Fm-3m", "property": "Seebeck coefficient against doping and temperature", "of": {"carriers": "holes"}, "method": {"name": "Boltzmann equation at a constant relaxation time, on HSE06's bands with spin–orbit coupling, as our own script fitted them to its levels and r²SCAN's", "program": "The DFT code and BoltzTraP2 26.3.1", "known_error": "In our only tests with gaps over 1 eV in r²SCAN, on three oxides and TiCoSb, whose gaps reach 2.2 eV, it fell short of all 14 measured coefficients, typically by a third."}, "notes": ["BoltzTraP2 interpolated the bands from 172 k-points that symmetry leaves distinct, and misses further points near the edges by about 1 meV.", "Each mass is that of one parabolic band with as many holes and the same conductivity or Seebeck coefficient.", "While one sign of carrier conducts, the coefficient depends on how the relaxation time changes with energy, and not on its length. The second set of values has scattering in proportion to the density of states, which in doped crystals missed measurements by more, nearly always falling short, and sometimes had the wrong sign.", "Doping only moves the Fermi level in the static crystal's bands, which is crude at 10²¹ per cm³. Phonon drag and polarons are left out, and whether the crystal can be so doped or so heated isn't calculated.", "The remaining notes are on the crystal's structure and ground state.", "The gap in r²SCAN is typically 20 to 30% too narrow, by our tests."], "caution": "Some of these results are doubtful; see the notes after them.", "structure": {"cell": {"a": 5.658}, "sites": [["K", "4a", 0, 0, 0], ["H", "4b", 0.5, 0.5, 0.5]], "relaxed_in": "r²SCAN", "starting_structure": "a measured one from the Crystallography Open Database"}, "values": {"net_doping_per_cm3": [1e+18, 1e+19, 1e+20, 1e+21], "seebeck_coefficient_microvolt_per_K": {"300 K": [770, 571, 375, 192], "600 K": [858, 659, 461, 266], "900 K": [891, 693, 495, 297]}, "seebeck_coefficient_with_scattering_by_density_of_states_microvolt_per_K": {"300 K": [695, 497, 301, 124], "600 K": [818, 620, 422, 235], "900 K": [887, 689, 491, 299]}, "conductivity_over_relaxation_time_1e18_per_ohm_m_s": {"300 K": [0.017, 0.17, 1.7, 16], "600 K": [0.013, 0.13, 1.3, 13], "900 K": [0.011, 0.11, 1.1, 11]}, "fermi_level_below_the_valence_band_top_eV": {"300 K": [-0.17, -0.11, -0.05, 0.02], "600 K": [-0.4, -0.28, -0.16, -0.03], "900 K": [-0.64, -0.47, -0.29, -0.1]}, "conductivity_mass_in_electron_masses": {"300 K": [1.6, 1.6, 1.6, 1.8], "600 K": [2.1, 2.1, 2.1, 2.2], "900 K": [2.5, 2.5, 2.5, 2.5]}, "seebeck_mass_in_electron_masses": {"300 K": [8.5, 8.5, 8.5, 8.9], "600 K": [8.4, 8.4, 8.4, 8.3], "900 K": [7.3, 7.3, 7.2, 7.1]}, "highest_power_factor_over_relaxation_time_1e10_W_per_m_K2_s": {"300 K": 59, "600 K": 91, "900 K": 98}, "doping_at_that_power_factor_per_cm3": {"300 K": 1e+21, "600 K": 1e+21, "900 K": 1e+21}, "seebeck_coefficient_at_that_power_factor_microvolt_per_K": {"300 K": 192, "600 K": 266, "900 K": 297}, "gap_of_these_bands_eV": 4.5}, "ground_state": {"method": "r²SCAN", "program": "dft", "energy_above_hull_meV_per_atom": 0, "magnetic_order": "none"}, "notes_on_the_results": {"notes": ["The bands are r²SCAN's, corrected by a fit to HSE06's own levels at 58 k-points. Near the edges the fit misses a point that is left out of it by about 1 meV, on average.", "The bands have a gap of 4.50 eV, against a gap of 3.88 eV in r²SCAN with spin–orbit coupling.", "Within 0.3 eV of their top, the valence bands have maxima at L (4 valleys). Valleys with a barrier of under 15 meV between them count as one.", "The highest power factor is sought among the dopings of 10¹⁷ to 10²¹ per cm³ that give the coefficient the carriers' own sign, and leave the Fermi level within 0.5 eV of the gap. At 300, 600 and 900 K it is still rising at one of those limits.", "The remaining notes are on the crystal's structure and ground state.", "Learned potentials relaxed some other structures of this formula and put them higher, and DFT didn't calculate them, so one may still be lower."]}, "run_times": {"this_property": ["r²SCAN+SOC single point with band energies, 4 runs (2 atoms, 6×6×6 k-mesh): from 3 s (bands at 35 k-points) to 7 s (bands at 68 k-points) on 4 vCPUs, summing to 21 s.", "Gaussian-process model of a hybrid's correction to the bands, 3 runs: 1 to 2 s each on 4 vCPUs (AMD EPYC), summing to 4 s.", "HSE06+SOC single point with band energies, 2 runs (2 atoms, 5×5×5 k-mesh, light settings): 4 s (bands at 28 k-points) and 7 s (bands at 20 k-points) on 16 vCPUs.", "BoltzTraP2, band interpolation and Boltzmann transport (2 atoms, 2 bands, 172 irreducible k-points): 5 s on 4 vCPUs (AMD EPYC).", "BoltzTraP2, band interpolation and search for valleys (2 atoms, 2 bands, 172 irreducible k-points): 3 s on 4 vCPUs (AMD EPYC).", "Together these used 5.1 vCPU-minutes."]}}